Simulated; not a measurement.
{"formula": "CaHfRh4Si4", "space_group": "P4/mmm", "property": "relaxed structure and formation energy", "method": {"name": "r²SCAN", "program": "dft", "known_error": "On alloys and other crystals with few anions or none in our tests, it missed measured formation enthalpies by 0.05 eV per atom and volumes by 1.5% on average. Its competing phases and elements may have used any of our builds. Put on one zero, their energies agreed within 0.13 meV per atom in nine of ten, but about one magnetic run in fifty ended in another state."}, "notes": ["A learned potential took the relaxation's first steps, and DFT finished it. No distortion of lower symmetry was looked for, except any that an order of spins or orbitals brings, so the crystal may be unstable against one.", "The values with spin–orbit coupling rest on a further run, with no atom moved. All the others leave it out.", "The hull is built from a list of measured and predicted phases of these elements, in the same method. Most of those were relaxed by a learned potential and then loosely by DFT, which in a few left the potential's cell as it was.", "In our tests the cohesive energies of 22 transition metals missed by 0.4 eV per atom on average, and a compound carries its elements' errors in proportion.", "The states at the Fermi level are averaged over about 0.1 eV.", "A label such as Si1 counts that element's sites, in the structure's order.", "The formation energy is relative to fcc Ca, hcp Hf, fcc Rh and diamond Si.", "Our list of phases has no other structure of this formula, so none was compared."], "values": {"formation_energy_eV_per_atom": -1.003, "energy_above_hull_meV_per_atom": 25, "cohesive_energy_eV_per_atom": 5.89, "band_gap_eV": 0.0, "states_at_fermi_level_per_eV_per_atom": 0.21, "unenhanced_sommerfeld_coefficient_mJ_per_K2_per_mol_of_atoms": 0.48, "density_g_per_cm3": 7.83, "volume_Å3_per_atom": 15.75, "magnetic_order": "none", "formation_energy_with_spin_orbit_eV_per_atom": -1.0, "band_gap_with_spin_orbit_eV": 0.0, "states_at_fermi_level_with_spin_orbit_per_eV_per_atom": 0.21, "dimensions_of_bonding": 3, "is_polar": false, "nearest_neighbours_Å": {"Si–Si": 2.31, "Rh–Si": 2.36, "Hf–Si": 3.05, "Ca–Si": 3.09}, "neighbours": {"Ca": "8 Si at 3.09 Å and 8 Rh at 3.23 Å", "Hf": "8 Si at 3.05 Å and 8 Rh at 3.13 Å", "Rh": "4 Si (2 at 2.36 and 2 at 2.37 Å), 4 Rh at 2.82 Å, 2 Hf at 3.13 Å and 2 Ca at 3.23 Å", "Si1": "1 Si at 2.31 Å, 4 Rh at 2.36 Å and 4 Hf at 3.05 Å", "Si2": "4 Rh at 2.37 Å, 1 Si at 2.51 Å and 4 Ca at 3.09 Å"}, "shortest_distances_of_other_pairs_Å": {"Ca–Ca": 3.99, "Hf–Hf": 3.99}, "lowest_mixture_of_other_formulas": [{"formula": "CaRh2Si2", "space_group": "I4/mmm", "share_of_atoms": 0.5, "formation_energy_eV_per_atom": -1.046, "structure_is_from": "the Materials Project"}, {"formula": "HfRhSi", "space_group": "Pnma", "share_of_atoms": 0.3, "formation_energy_eV_per_atom": -1.12, "structure_is_from": "the Materials Project"}, {"formula": "RhSi", "space_group": "Pnma", "share_of_atoms": 0.2, "formation_energy_eV_per_atom": -0.846, "structure_is_from": "the Materials Project"}], "energy_above_that_mixture_meV_per_atom": 25}, "structure": {"cell": {"a": 3.986, "c": 9.913}, "sites": [["Ca", "1a", 0, 0, 0], ["Hf", "1d", 0.5, 0.5, 0.5], ["Rh", "4i", 0, 0.5, 0.2569], ["Si", "2g", 0, 0, 0.3837], ["Si", "2h", 0.5, 0.5, 0.1268]], "relaxed_in": "r²SCAN", "before_relaxation": {"source": "a calculated one, made by putting other elements into a structure from the Materials Project or the Crystallography Open Database and relaxing it with the learned potential PET-OMat", "space_group": "P4/mmm", "cell": {"a": 4.018, "c": 9.938}, "sites": [["Ca", "1a", 0, 0, 0], ["Hf", "1d", 0.5, 0.5, 0.5], ["Rh", "4i", 0, 0.5, 0.2573], ["Si", "2g", 0, 0, 0.3836], ["Si", "2h", 0.5, 0.5, 0.1254]]}}, "notes_on_the_results": {"notes": ["No lower state came from starting with parallel or opposed spins."]}, "run_times": {"relaxation_and_ground_state": ["r²SCAN single point, 10 runs: from 8 s (10 atoms, 196 k-points, light settings) to 41 s (20 atoms, 98 k-points, spin-polarised, light settings) on 4 vCPUs (AMD EPYC), summing to 3.0 min.", "r²SCAN single point (20 atoms, 128 k-points, spin-polarised, light settings): 19 s on 16 vCPUs (AMD EPYC).", "r²SCAN relaxation (10 atoms, 256 k-points, 6 steps): 8 s on 16 vCPUs (AMD EPYC).", "r²SCAN single point with band energies (10 atoms, 294 k-points, bands at 149 k-points): 11 s on 16 vCPUs (AMD EPYC).", "r²SCAN single point with density of states (10 atoms, 150 k-points, 1,200-point k-mesh for the density of states): 29 s on 4 vCPUs (AMD EPYC).", "r²SCAN+SOC single point with density of states (10 atoms, 150 k-points, 1,200-point k-mesh for the density of states): 21 s on 16 vCPUs (AMD EPYC).", "Together these used 30 vCPU-minutes."]}}